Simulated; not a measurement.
{"series": "The resistance that guests add to the Σ9 (221)[1-10] symmetric tilt boundary of RuAl (CsCl type)", "what_changes": "the guest", "about": "These values are gathered from the members' own records, and the series may have further members that aren't given here. A pair of members is compared in the methods that have both. The methods disagree on it if two put it in opposite orders, each by more than any stated margin, and it's otherwise too close to tell if one is within that margin. Signs are counted likewise. A percentage is null where the mean size is within the margin. Agreement between methods doesn't show that they're right.", "quantities": [{"quantity": "the added specific resistance at 1.25 guests per nm², in fΩ m²", "methods_and_checks": [{"for": ["Al in place of Ru", "B as an interstitial", "C as an interstitial", "Cl in place of Al", "Cl in place of Ru", "Cu in place of Al", "Cu in place of Ru", "F as an interstitial", "H as an interstitial", "N as an interstitial", "Ni in place of Al", "Ni in place of Ru", "O as an interstitial", "P in place of Al", "P in place of Ru", "Ru in place of Al", "S in place of Al", "S in place of Ru", "Si in place of Al", "Si in place of Ru", "Ti in place of Al", "Ti in place of Ru", "W in place of Al", "W in place of Ru"], "about": "Landauer transmission from plane-wave DFT, in r²SCAN, PBEsol and LAK (the meta-GGA of Lebeda, Aschebrock and Kümmel), across one flat, ordered boundary that r²SCAN relaxed from potentials' proposals. The resistance leaves out the perfect crystals' ballistic one. We found no usable measurement of what a known amount of an impurity adds to a boundary's resistance. On elemental metals' clean boundaries this method missed its lab check, as in earlier studies, since real polycrystals resisted up to several times as much. The guests are an ordered array, relaxed from the lowest site that a dilute search found."}, {"for": ["Co in place of Al", "Co in place of Ru", "Mn in place of Al", "Mn in place of Ru"], "about": "The resistance leaves out the perfect crystals' ballistic one. We found no usable measurement of what a known amount of an impurity adds to a boundary's resistance. On elemental metals' clean boundaries this method missed its lab check, as in earlier studies, since real polycrystals resisted up to several times as much. The guests are an ordered array, relaxed from the lowest site that a dilute search found."}], "members": [{"member": "Al in place of Ru", "note": "The clean boundary has 0.85 fΩ m² in r²SCAN. In r²SCAN and PBEsol and LAK this cell or the clean one lacks the second, refined self-consistent run, so their difference is less sure.", "r²SCAN": 0.262, "PBEsol": 0.246, "LAK": 0.276}, {"member": "B as an interstitial", "note": "The clean boundary has 0.85 fΩ m² in r²SCAN. In r²SCAN and PBEsol and LAK this cell or the clean one lacks the second, refined self-consistent run, so their difference is less sure.", "r²SCAN": 0.148, "PBEsol": 0.126, "LAK": 0.168}, {"member": "C as an interstitial", "note": "The clean boundary has 0.85 fΩ m² in r²SCAN. In r²SCAN and PBEsol and LAK this cell or the clean one lacks the second, refined self-consistent run, so their difference is less sure.", "r²SCAN": 0.213, "PBEsol": 0.193, "LAK": 0.233}, {"member": "Cl in place of Al", "note": "The clean boundary has 0.85 fΩ m² in r²SCAN. In r²SCAN and PBEsol and LAK this cell or the clean one lacks the second, refined self-consistent run, so their difference is less sure.", "r²SCAN": 0.271, "PBEsol": 0.219, "LAK": 0.33}, {"member": "Cl in place of Ru", "note": "The clean boundary has 0.85 fΩ m² in r²SCAN. In r²SCAN and PBEsol and LAK this cell or the clean one lacks the second, refined self-consistent run, so their difference is less sure.", "r²SCAN": 0.322, "PBEsol": 0.29, "LAK": 0.349}, {"member": "Co in place of Al", "r²SCAN": 0.147, "PBEsol": 0.189, "LDA": 0.196}, {"member": "Co in place of Ru", "r²SCAN": 0.201, "PBEsol": 0.111, "LDA": 0.098}, {"member": "Cu in place of Al", "note": "The clean boundary has 0.85 fΩ m² in r²SCAN. In r²SCAN and PBEsol and LAK this cell or the clean one lacks the second, refined self-consistent run, so their difference is less sure.", "r²SCAN": 0.092, "PBEsol": 0.086, "LAK": 0.097}, {"member": "Cu in place of Ru", "note": "The clean boundary has 0.85 fΩ m² in r²SCAN. In r²SCAN and PBEsol and LAK this cell or the clean one lacks the second, refined self-consistent run, so their difference is less sure.", "r²SCAN": 0.217, "PBEsol": 0.2, "LAK": 0.234}, {"member": "F as an interstitial", "note": "The clean boundary has 0.85 fΩ m² in r²SCAN. In r²SCAN and PBEsol and LAK this cell or the clean one lacks the second, refined self-consistent run, so their difference is less sure.", "r²SCAN": 0.2, "PBEsol": 0.171, "LAK": 0.241}, {"member": "H as an interstitial", "note": "The clean boundary has 0.85 fΩ m² in r²SCAN. In r²SCAN and PBEsol and LAK this cell or the clean one lacks the second, refined self-consistent run, so their difference is less sure.", "r²SCAN": 0.033, "PBEsol": 0.028, "LAK": 0.038}, {"member": "Mn in place of Al", "r²SCAN": 0.108, "PBEsol": 0.1, "LDA": 0.099}, {"member": "Mn in place of Ru", "r²SCAN": 0.211, "PBEsol": 0.166, "LDA": 0.158}, {"member": "N as an interstitial", "note": "The clean boundary has 0.85 fΩ m² in r²SCAN. In r²SCAN and PBEsol and LAK this cell or the clean one lacks the second, refined self-consistent run, so their difference is less sure.", "r²SCAN": 0.133, "PBEsol": 0.134, "LAK": 0.124}, {"member": "Ni in place of Al", "note": "The clean boundary has 0.85 fΩ m² in r²SCAN. In r²SCAN and PBEsol and LAK this cell or the clean one lacks the second, refined self-consistent run, so their difference is less sure.", "r²SCAN": 0.151, "PBEsol": 0.124, "LAK": 0.174}, {"member": "Ni in place of Ru", "note": "The clean boundary has 0.85 fΩ m² in r²SCAN. In r²SCAN the guest hardly binds to this boundary, if at all, so it wouldn't gather there. Its site lies 2.2 Å from the plane. In r²SCAN and PBEsol and LAK this cell or the clean one lacks the second, refined self-consistent run, so their difference is less sure.", "r²SCAN": 0.112, "PBEsol": 0.11, "LAK": 0.116}, {"member": "O as an interstitial", "note": "The clean boundary has 0.85 fΩ m² in r²SCAN. In r²SCAN and PBEsol and LAK this cell or the clean one lacks the second, refined self-consistent run, so their difference is less sure.", "r²SCAN": 0.147, "PBEsol": 0.135, "LAK": 0.162}, {"member": "P in place of Al", "note": "The clean boundary has 0.85 fΩ m² in r²SCAN. In r²SCAN and PBEsol and LAK this cell or the clean one lacks the second, refined self-consistent run, so their difference is less sure.", "r²SCAN": -0.007, "PBEsol": -0.004, "LAK": -0.014}, {"member": "P in place of Ru", "note": "The clean boundary has 0.85 fΩ m² in r²SCAN. In r²SCAN and PBEsol and LAK this cell or the clean one lacks the second, refined self-consistent run, so their difference is less sure.", "r²SCAN": 0.274, "PBEsol": 0.26, "LAK": 0.283}, {"member": "Ru in place of Al", "note": "The clean boundary has 0.85 fΩ m² in r²SCAN. In r²SCAN and PBEsol and LAK this cell or the clean one lacks the second, refined self-consistent run, so their difference is less sure.", "r²SCAN": 0.341, "PBEsol": 0.31, "LAK": 0.376}, {"member": "S in place of Al", "note": "The clean boundary has 0.85 fΩ m² in r²SCAN. In r²SCAN and PBEsol and LAK this cell or the clean one lacks the second, refined self-consistent run, so their difference is less sure.", "r²SCAN": 0.048, "PBEsol": 0.049, "LAK": 0.042}, {"member": "S in place of Ru", "note": "The clean boundary has 0.85 fΩ m² in r²SCAN. In r²SCAN and PBEsol and LAK this cell or the clean one lacks the second, refined self-consistent run, so their difference is less sure.", "r²SCAN": 0.252, "PBEsol": 0.235, "LAK": 0.259}, {"member": "Si in place of Al", "note": "The clean boundary has 0.85 fΩ m² in r²SCAN. In r²SCAN and PBEsol and LAK this cell or the clean one lacks the second, refined self-consistent run, so their difference is less sure.", "r²SCAN": -0.025, "PBEsol": -0.021, "LAK": -0.031}, {"member": "Si in place of Ru", "note": "The clean boundary has 0.85 fΩ m² in r²SCAN. In r²SCAN and PBEsol and LAK this cell or the clean one lacks the second, refined self-consistent run, so their difference is less sure.", "r²SCAN": 0.27, "PBEsol": 0.251, "LAK": 0.285}, {"member": "Ti in place of Al", "note": "The clean boundary has 0.85 fΩ m² in r²SCAN. In r²SCAN the guest hardly binds to this boundary, if at all, so it wouldn't gather there. Its site lies 0.1 Å from the plane. In r²SCAN and PBEsol and LAK this cell or the clean one lacks the second, refined self-consistent run, so their difference is less sure.", "r²SCAN": 0.084, "PBEsol": 0.088, "LAK": 0.076}, {"member": "Ti in place of Ru", "note": "The clean boundary has 0.85 fΩ m² in r²SCAN. In r²SCAN and PBEsol and LAK this cell or the clean one lacks the second, refined self-consistent run, so their difference is less sure.", "r²SCAN": 0.252, "PBEsol": 0.24, "LAK": 0.264}, {"member": "W in place of Al", "note": "The clean boundary has 0.85 fΩ m² in r²SCAN. In r²SCAN the guest hardly binds to this boundary, if at all, so it wouldn't gather there. Its site lies 1.7 Å from the plane. In r²SCAN and PBEsol and LAK this cell or the clean one lacks the second, refined self-consistent run, so their difference is less sure.", "r²SCAN": 0.11, "PBEsol": 0.1, "LAK": 0.119}, {"member": "W in place of Ru", "note": "The clean boundary has 0.85 fΩ m² in r²SCAN. In r²SCAN and PBEsol and LAK this cell or the clean one lacks the second, refined self-consistent run, so their difference is less sure.", "r²SCAN": 0.313, "PBEsol": 0.303, "LAK": 0.32}], "agreement": {"margin": 0.025, "PBEsol against r²SCAN": {"on_each_member's_sign": {"agree": 26, "disagree": 0, "too_close_to_tell": 2}, "on_each_pair's_order": {"agree": 305, "disagree": 1, "too_close_to_tell": 72}, "mean_difference": -0.0158, "mean_absolute_difference_as_percent_of_the_mean_size": 11.1, "mean_absolute_difference_in_changes_between_members_as_percent_of_their_mean_size": 20.5}, "LAK against r²SCAN": {"on_each_member's_sign": {"agree": 22, "disagree": 0, "too_close_to_tell": 2}, "on_each_pair's_order": {"agree": 237, "disagree": 0, "too_close_to_tell": 39}, "mean_difference": 0.0128, "mean_absolute_difference_as_percent_of_the_mean_size": 8.9, "mean_absolute_difference_in_changes_between_members_as_percent_of_their_mean_size": 14.7}, "LDA against r²SCAN": {"on_each_member's_sign": {"agree": 4, "disagree": 0}, "on_each_pair's_order": {"agree": 2, "disagree": 2, "too_close_to_tell": 2}, "mean_difference": -0.029, "mean_absolute_difference_as_percent_of_the_mean_size": 32.1, "mean_absolute_difference_in_changes_between_members_as_percent_of_their_mean_size": 137.7}}}, {"quantity": "the added specific resistance at 3.75 guests per nm², in fΩ m²", "methods_and_checks": [{"for": ["Al in place of Ru", "B as an interstitial", "C as an interstitial", "Cl in place of Al", "Cl in place of Ru", "Cu in place of Al", "Cu in place of Ru", "F as an interstitial", "H as an interstitial", "N as an interstitial", "Ni in place of Al", "Ni in place of Ru", "O as an interstitial", "P in place of Al", "P in place of Ru", "Ru in place of Al", "S in place of Al", "S in place of Ru", "Si in place of Al", "Si in place of Ru", "Ti in place of Al", "Ti in place of Ru", "W in place of Al", "W in place of Ru"], "about": "Landauer transmission from plane-wave DFT, in r²SCAN, PBEsol and LAK (the meta-GGA of Lebeda, Aschebrock and Kümmel), across one flat, ordered boundary that r²SCAN relaxed from potentials' proposals. The resistance leaves out the perfect crystals' ballistic one. We found no usable measurement of what a known amount of an impurity adds to a boundary's resistance. On elemental metals' clean boundaries this method missed its lab check, as in earlier studies, since real polycrystals resisted up to several times as much. The guests are an ordered array, relaxed from the lowest site that a dilute search found."}, {"for": ["Co in place of Al", "Co in place of Ru", "Mn in place of Al", "Mn in place of Ru"], "about": "The resistance leaves out the perfect crystals' ballistic one. We found no usable measurement of what a known amount of an impurity adds to a boundary's resistance. On elemental metals' clean boundaries this method missed its lab check, as in earlier studies, since real polycrystals resisted up to several times as much. The guests are an ordered array, relaxed from the lowest site that a dilute search found."}], "members": [{"member": "Al in place of Ru", "note": "The clean boundary has 0.85 fΩ m² in r²SCAN. In r²SCAN and PBEsol and LAK this cell or the clean one lacks the second, refined self-consistent run, so their difference is less sure.", "r²SCAN": 1.0, "PBEsol": 0.957, "LAK": 1.05}, {"member": "B as an interstitial", "note": "The clean boundary has 0.85 fΩ m² in r²SCAN. In r²SCAN and PBEsol and LAK this cell or the clean one lacks the second, refined self-consistent run, so their difference is less sure.", "r²SCAN": 0.311, "PBEsol": 0.287, "LAK": 0.324}, {"member": "C as an interstitial", "note": "The clean boundary has 0.85 fΩ m² in r²SCAN. From its start at the searched site the grains slid by 0.4 Å, and neighbours' distances changed by up to 0.3 Å. So the boundary has changed its form, and the added resistance includes that. In r²SCAN and PBEsol and LAK this cell or the clean one lacks the second, refined self-consistent run, so their difference is less sure.", "r²SCAN": 0.653, "PBEsol": 0.627, "LAK": 0.665}, {"member": "Cl in place of Al", "note": "The clean boundary has 0.85 fΩ m² in r²SCAN. In r²SCAN and PBEsol and LAK this cell or the clean one lacks the second, refined self-consistent run, so their difference is less sure.", "r²SCAN": 0.754, "PBEsol": 0.673, "LAK": 0.818}, {"member": "Cl in place of Ru", "note": "The clean boundary has 0.85 fΩ m² in r²SCAN. From its start at the searched site the grains slid by 0.8 Å, and neighbours' distances changed by up to 0.7 Å. So the boundary has changed its form, and the added resistance includes that. In r²SCAN and PBEsol and LAK this cell or the clean one lacks the second, refined self-consistent run, so their difference is less sure.", "r²SCAN": 1.02, "PBEsol": 0.935, "LAK": 1.11}, {"member": "Co in place of Al", "r²SCAN": 0.367, "PBEsol": 0.35, "LDA": 0.358}, {"member": "Co in place of Ru", "r²SCAN": 0.443, "PBEsol": 0.147, "LDA": 0.13}, {"member": "Cu in place of Al", "note": "The clean boundary has 0.85 fΩ m² in r²SCAN. In r²SCAN and PBEsol and LAK this cell or the clean one lacks the second, refined self-consistent run, so their difference is less sure.", "r²SCAN": 0.337, "PBEsol": 0.31, "LAK": 0.367}, {"member": "Cu in place of Ru", "note": "The clean boundary has 0.85 fΩ m² in r²SCAN. In r²SCAN and PBEsol and LAK this cell or the clean one lacks the second, refined self-consistent run, so their difference is less sure.", "r²SCAN": 0.56, "PBEsol": 0.552, "LAK": 0.567}, {"member": "F as an interstitial", "note": "The clean boundary has 0.85 fΩ m² in r²SCAN. In r²SCAN and PBEsol and LAK this cell or the clean one lacks the second, refined self-consistent run, so their difference is less sure.", "r²SCAN": 0.496, "PBEsol": 0.461, "LAK": 0.516}, {"member": "H as an interstitial", "note": "The clean boundary has 0.85 fΩ m² in r²SCAN. In r²SCAN and PBEsol and LAK this cell or the clean one lacks the second, refined self-consistent run, so their difference is less sure.", "r²SCAN": 0.121, "PBEsol": 0.097, "LAK": 0.143}, {"member": "Mn in place of Al", "r²SCAN": 0.317, "PBEsol": 0.309, "LDA": 0.309}, {"member": "Mn in place of Ru", "r²SCAN": 0.502, "PBEsol": 0.396, "LDA": 0.383}, {"member": "N as an interstitial", "note": "The clean boundary has 0.85 fΩ m² in r²SCAN. In r²SCAN and PBEsol and LAK this cell or the clean one lacks the second, refined self-consistent run, so their difference is less sure.", "r²SCAN": 0.486, "PBEsol": 0.481, "LAK": 0.486}, {"member": "Ni in place of Al", "note": "The clean boundary has 0.85 fΩ m² in r²SCAN. In r²SCAN and PBEsol and LAK this cell or the clean one lacks the second, refined self-consistent run, so their difference is less sure.", "r²SCAN": 0.446, "PBEsol": 0.38, "LAK": 0.537}, {"member": "Ni in place of Ru", "note": "The clean boundary has 0.85 fΩ m² in r²SCAN. In r²SCAN the guest hardly binds to this boundary, if at all, so it wouldn't gather there. Its site lies 2.2 Å from the plane. In r²SCAN and PBEsol and LAK this cell or the clean one lacks the second, refined self-consistent run, so their difference is less sure.", "r²SCAN": 0.425, "PBEsol": 0.424, "LAK": 0.423}, {"member": "O as an interstitial", "note": "The clean boundary has 0.85 fΩ m² in r²SCAN. In r²SCAN and PBEsol and LAK this cell or the clean one lacks the second, refined self-consistent run, so their difference is less sure.", "r²SCAN": 0.368, "PBEsol": 0.308, "LAK": 0.403}, {"member": "P in place of Al", "note": "The clean boundary has 0.85 fΩ m² in r²SCAN. In r²SCAN and PBEsol and LAK this cell or the clean one lacks the second, refined self-consistent run, so their difference is less sure.", "r²SCAN": 0.185, "PBEsol": 0.177, "LAK": 0.178}, {"member": "P in place of Ru", "note": "The clean boundary has 0.85 fΩ m² in r²SCAN. From its start at the searched site the grains slid by 0.8 Å, and neighbours' distances changed by up to 1.5 Å. So the boundary has changed its form, and the added resistance includes that. In r²SCAN and PBEsol and LAK this cell or the clean one lacks the second, refined self-consistent run, so their difference is less sure.", "r²SCAN": 0.558, "PBEsol": 0.537, "LAK": 0.595}, {"member": "Ru in place of Al", "note": "The clean boundary has 0.85 fΩ m² in r²SCAN. In r²SCAN and PBEsol and LAK this cell or the clean one lacks the second, refined self-consistent run, so their difference is less sure.", "r²SCAN": 0.619, "PBEsol": 0.587, "LAK": 0.65}, {"member": "S in place of Al", "note": "The clean boundary has 0.85 fΩ m² in r²SCAN. From its start at the searched site the grains slid by 0.0 Å, and neighbours' distances changed by up to 0.6 Å. So the boundary has changed its form, and the added resistance includes that. In r²SCAN and PBEsol and LAK this cell or the clean one lacks the second, refined self-consistent run, so their difference is less sure.", "r²SCAN": 0.378, "PBEsol": 0.367, "LAK": 0.372}, {"member": "S in place of Ru", "note": "The clean boundary has 0.85 fΩ m² in r²SCAN. From its start at the searched site the grains slid by 0.8 Å, and neighbours' distances changed by up to 0.7 Å. So the boundary has changed its form, and the added resistance includes that. In r²SCAN and PBEsol and LAK this cell or the clean one lacks the second, refined self-consistent run, so their difference is less sure.", "r²SCAN": 0.878, "PBEsol": 0.806, "LAK": 0.97}, {"member": "Si in place of Al", "note": "The clean boundary has 0.85 fΩ m² in r²SCAN. In r²SCAN and PBEsol and LAK this cell or the clean one lacks the second, refined self-consistent run, so their difference is less sure.", "r²SCAN": 0.01, "PBEsol": 0.012, "LAK": 0.008}, {"member": "Si in place of Ru", "note": "The clean boundary has 0.85 fΩ m² in r²SCAN. In r²SCAN and PBEsol and LAK this cell or the clean one lacks the second, refined self-consistent run, so their difference is less sure.", "r²SCAN": 1.12, "PBEsol": 1.06, "LAK": 1.17}, {"member": "Ti in place of Al", "note": "The clean boundary has 0.85 fΩ m² in r²SCAN. In r²SCAN the guest hardly binds to this boundary, if at all, so it wouldn't gather there. Its site lies 0.1 Å from the plane. In r²SCAN and PBEsol and LAK this cell or the clean one lacks the second, refined self-consistent run, so their difference is less sure.", "r²SCAN": 0.174, "PBEsol": 0.184, "LAK": 0.147}, {"member": "Ti in place of Ru", "note": "The clean boundary has 0.85 fΩ m² in r²SCAN. In r²SCAN and PBEsol and LAK this cell or the clean one lacks the second, refined self-consistent run, so their difference is less sure.", "r²SCAN": 0.526, "PBEsol": 0.529, "LAK": 0.533}, {"member": "W in place of Al", "note": "The clean boundary has 0.85 fΩ m² in r²SCAN. In r²SCAN the guest hardly binds to this boundary, if at all, so it wouldn't gather there. Its site lies 1.7 Å from the plane. In r²SCAN and PBEsol and LAK this cell or the clean one lacks the second, refined self-consistent run, so their difference is less sure.", "r²SCAN": 0.493, "PBEsol": 0.447, "LAK": 0.545}, {"member": "W in place of Ru", "note": "The clean boundary has 0.85 fΩ m² in r²SCAN. In r²SCAN and PBEsol and LAK this cell or the clean one lacks the second, refined self-consistent run, so their difference is less sure.", "r²SCAN": 0.856, "PBEsol": 0.855, "LAK": 0.844}], "agreement": {"margin": 0.025, "PBEsol against r²SCAN": {"on_each_member's_sign": {"agree": 27, "disagree": 0, "too_close_to_tell": 1}, "on_each_pair's_order": {"agree": 341, "disagree": 9, "too_close_to_tell": 28}, "mean_difference": -0.041, "mean_absolute_difference_as_percent_of_the_mean_size": 8.2, "mean_absolute_difference_in_changes_between_members_as_percent_of_their_mean_size": 16.6}, "LAK against r²SCAN": {"on_each_member's_sign": {"agree": 23, "disagree": 0, "too_close_to_tell": 1}, "on_each_pair's_order": {"agree": 256, "disagree": 1, "too_close_to_tell": 19}, "mean_difference": 0.027, "mean_absolute_difference_as_percent_of_the_mean_size": 5.9, "mean_absolute_difference_in_changes_between_members_as_percent_of_their_mean_size": 11.5}, "LDA against r²SCAN": {"on_each_member's_sign": {"agree": 4, "disagree": 0}, "on_each_pair's_order": {"agree": 3, "disagree": 2, "too_close_to_tell": 1}, "mean_difference": -0.112, "mean_absolute_difference_as_percent_of_the_mean_size": 27.6, "mean_absolute_difference_in_changes_between_members_as_percent_of_their_mean_size": 162.4}}}]}